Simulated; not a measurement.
{"material": "amorphous Si₇₉B₁₃Mg₈ oxynitride with 59% N", "nominal_atomic_percent": {"B": 5.34, "Mg": 3.29, "N": 34.74, "O": 24.14, "Si": 32.48}, "how_its_cells_were_made": "The learned potential PET-MAD-S 1.6 cooled 6 melts of about 100 atoms (starting temperature 4000 to 4200 K) at 110 to 120 K/ps, with its pressure corrected to DFT's, to 45% of their starting temperature, and then to 300 K in a few ps. VASP, in r²SCAN+rVV10 without spin, then relaxed each glass's atoms and volume at 0 K. Springs kept the hot anions from pairing. So fast a quench leaves more disorder than a real glass has, and the composition may really crystallise or unmix.", "cell": "Number 1 of 6. One cell's values scatter about the glass's.", "atoms_in_the_cell": {"B": 5, "Mg": 3, "N": 35, "O": 24, "Si": 33}, "structure": {"method": "A learned potential's quench, last relaxed in r²SCAN+rVV10 by our DFT code.", "cubic_cell_side_angstrom": 10.683, "positions_angstrom": {"B": [[5.19, 6.64, 6.47], [6.28, 4.92, 5.09], [1.42, 3.17, 6.62], [5.62, 6.74, 1.6], [6.77, 8.25, 7.62]], "Mg": [[9.28, 2.07, 6.87], [3.6, 9.72, 2.75], [3.15, 8.7, 5.83]], "N": [[5.98, 1.74, 5.32], [4.67, 7.46, 5.2], [4.27, 9.57, 9.02], [0.01, 7.77, 9.29], [10.04, 0.42, 5.64], [2.39, 7.97, 7.75], [0.06, 10.3, 0.3], [7.16, 4.26, 4.11], [6.93, 0.95, 1.84], [2.47, 3.68, 5.71], [4.65, 7.19, 0.5], [10.26, 0.74, 8.34], [5.16, 3.02, 2.51], [8.1, 7.05, 10.32], [1.75, 10.46, 7.69], [7.56, 2.52, 7.91], [3.26, 5.41, 3.31], [5.76, 9.83, 3.78], [9.31, 5.91, 5.59], [8.8, 1.62, 10.56], [4.42, 10.19, 6.21], [3.96, 5.77, 6.85], [8.09, 7.56, 7.59], [6.48, 5.86, 6.1], [0.61, 5.04, 4.41], [2.24, 9.27, 10.41], [5.34, 7.3, 2.88], [2.48, 3.19, 2.83], [7.86, 3.24, 1.79], [8.69, 9.43, 9.76], [5.01, 4.25, 4.96], [6.64, 5.68, 1.43], [1.01, 6.02, 7.19], [2.56, 8.2, 3.65], [0.03, 3.45, 6.59]], "O": [[4.86, 9.83, 1.27], [3.89, 4.57, 0.71], [1.88, 1.38, 10.01], [0.44, 9.84, 3.3], [6.28, 8.99, 10.16], [5.43, 1.04, 8.12], [7.48, 7.9, 4.89], [3.0, 5.85, 9.35], [10.47, 7.51, 3.8], [1.16, 1.42, 4.07], [4.84, 3.29, 7.39], [6.2, 2.61, 10.44], [0.73, 7.89, 1.45], [10.6, 8.71, 6.79], [9.06, 5.6, 2.72], [8.09, 4.34, 9.92], [1.93, 2.48, 7.71], [2.38, 0.52, 1.8], [9.54, 1.15, 2.83], [5.57, 7.61, 7.5], [5.74, 5.43, 9.6], [6.74, 9.6, 7.62], [7.47, 9.01, 1.75], [3.74, 0.77, 3.86]], "Si": [[1.31, 1.24, 8.49], [4.74, 8.85, 10.54], [0.69, 7.61, 7.71], [0.62, 8.63, 0.01], [4.02, 4.17, 6.31], [8.54, 1.67, 1.65], [8.95, 7.86, 9.05], [9.98, 6.0, 3.98], [0.07, 10.35, 6.95], [7.67, 2.76, 9.61], [5.87, 3.06, 4.15], [10.51, 0.48, 4.02], [1.67, 0.15, 0.36], [2.1, 4.35, 4.11], [6.32, 2.51, 1.38], [7.94, 6.76, 6.07], [2.65, 9.37, 8.69], [7.69, 4.74, 2.56], [5.05, 0.33, 4.93], [9.54, 0.23, 9.88], [7.17, 5.59, 10.41], [2.69, 6.24, 7.8], [0.04, 5.03, 6.1], [7.65, 8.63, 0.17], [3.82, 6.96, 3.73], [3.8, 4.12, 2.25], [5.99, 8.14, 4.27], [2.45, 1.55, 3.15], [5.21, 10.2, 7.71], [0.93, 8.32, 3.05], [4.3, 5.74, 10.31], [6.31, 10.12, 2.15], [6.04, 2.22, 7.21]]}}, "density": {"method": "The volume that VASP's r²SCAN+rVV10 gave after the learned potential's quench.", "known_error": "It was 4% from the measured density (root mean square) in 45 oxide glasses and dense films.", "g_per_cm3": 2.63}, "thermal_conductivity": {"method": "Calculated by the harmonic theory of Allen and Feldman, in r²SCAN+rVV10 without spin, by our plane-wave PAW DFT code. That relaxed the cell's atoms again at its volume, to 0.003 eV/Å, and found its force constants by perturbation theory, at 500 eV and Γ. They were interpolated to 4×4×4 wavevectors, with the long-ranged forces of the Born charges. A mode's diffusivity sums its couplings to the others by the heat flux, and we gave that sum's delta function a Gaussian's standard deviation of 1.8 meV, which is four spacings of the lower half of the modes. The modes have Bose–Einstein statistics, and the structure is frozen at every temperature. Anharmonicity, the long free paths of sound waves, any electrons' heat and a film's interfaces are left out.", "known_error": "It usually reads low, and it failed its check on films. For about 55 bulk oxide glasses at room temperature, it gave a median 0.8 of the measured value, and 0.65 to 1.1 for eight in ten. About a quarter of those were measured as diffusivities, which we multiplied by our own heat capacities. For 19 oxide and nitride films the median was 0.8 too, but that range was 0.5 to 1.6, and it predicted the changes between one laboratory's films no better than assuming none. In–Zn and In–Ga–Zn oxides read 0.45 to 0.75, and no oxide of Hf or Zr could be checked. Other temperatures are nearly unchecked, and the cold values can be much lower still, as Si₃N₄'s was at 100 K.", "cautions": ["Some of these results are doubtful; see the notes after them."], "at_300_k_w_per_m_k": 1.09, "along_x_y_and_z_at_300_k_w_per_m_k": [1.04, 1.1, 1.13], "by_temperature_w_per_m_k": {"100 K": 0.424, "150 K": 0.663, "200 K": 0.846, "250 K": 0.985, "300 K": 1.09, "400 K": 1.24, "500 K": 1.33, "600 K": 1.39}, "notes_on_the_results": {"cautions": ["In this cell, halving or doubling the Gaussian changes the value at 100 K by 12%."]}}, "dielectric_response": {"method": "Perturbation theory in r²SCAN+rVV10 by our DFT code, on a shifted 2×2×2 mesh, with the ions' part from the harmonic modes at Γ. One soft mode can dominate that part in a cell.", "known_error": "These weren't themselves checked against measurements. In 356 oxide cells both constants were a median 2% above those of a method in VASP, whose static constant erred by about 25% against measured oxides. That one was 1.6 to 1.8 times too high for five of nine films with much La or Zr, and only 0.4 to 0.6 of the four highest measured constants, those of Nb₂O₅, SrTa₂O₆, LaLuO₃ and a bismuth borate.", "electronic_dielectric_constant": 3.14, "static_dielectric_constant": 5.96, "mean_born_charges_e": {"B": 2.01, "Mg": 1.97, "N": -2.19, "O": -1.85, "Si": 3.18}}, "run_times": ["r²SCAN+rVV10 relaxation, perturbation theory with a field and Allen–Feldman sums in our DFT code (100 atoms): 332 s on 16 vCPUs (AMD EPYC)."]}